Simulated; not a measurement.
{"formula": "Cs2ZnGeCl6", "space_group": "Fm-3m", "property": "relaxed structure and formation energy", "method": {"name": "r²SCAN+rVV10", "program": "dft"}, "notes": ["A learned potential took the relaxation's first steps, and DFT finished it. No distortion of lower symmetry was looked for, except any that an order of spins or orbitals brings, so the crystal may be unstable against one.", "The hull is built from a list of measured and predicted phases of these elements, in the same method. Most of those were relaxed by a learned potential and then loosely by DFT, which in a few left the potential's cell as it was.", "The formation energy is relative to bcc Cs, hcp Zn, diamond Ge and Cl₂ molecules.", "Our list of phases has no other structure of this formula, so none was compared.", "The gap of a halide in r²SCAN+rVV10 is typically 25 to 35% too narrow, by our tests."], "values": {"formation_energy_eV_per_atom": -1.699, "energy_above_hull_meV_per_atom": 34, "cohesive_energy_eV_per_atom": 3.22, "band_gap_eV": 2.11, "gap_is_direct": false, "least_direct_gap_eV": 2.96, "density_g_per_cm3": 3.84, "volume_Å3_per_atom": 26.65, "magnetic_order": "none", "dimensions_of_bonding": 3, "is_polar": false, "nearest_neighbours_Å": {"Zn–Cl": 2.47, "Ge–Cl": 2.64, "Cs–Cl": 3.61}, "neighbours": {"Cs": "12 Cl at 3.61 Å [CsCl₁₂ cuboctahedron]", "Zn": "6 Cl at 2.47 Å [ZnCl₆ octahedron]", "Ge": "6 Cl at 2.64 Å [GeCl₆ octahedron]", "Cl": "1 Zn at 2.47 Å, 1 Ge at 2.64 Å (Zn–Cl–Ge 180°) and 4 Cs at 3.61 Å"}, "lowest_mixture_of_other_formulas": [{"formula": "CsGeCl3", "space_group": "R3m", "share_of_atoms": 0.5, "formation_energy_eV_per_atom": -1.599, "structure_is_from": "the Materials Project"}, {"formula": "CsZnCl3", "space_group": "Pnma", "share_of_atoms": 0.5, "formation_energy_eV_per_atom": -1.867, "structure_is_from": "our own calculations"}], "energy_above_that_mixture_meV_per_atom": 34}, "structure": {"cell": {"a": 10.215}, "sites": [["Cs", "8c", 0.25, 0.25, 0.25], ["Zn", "4a", 0, 0, 0], ["Ge", "4b", 0.5, 0.5, 0.5], ["Cl", "24e", 0.2417, 0, 0]], "relaxed_in": "r²SCAN+rVV10", "before_relaxation": {"source": "a calculated one from the Alexandria database", "space_group": "Fm-3m", "cell": {"a": 10.415}, "sites": [["Cs", "8c", 0.25, 0.25, 0.25], ["Zn", "4a", 0, 0, 0], ["Ge", "4b", 0.5, 0.5, 0.5], ["Cl", "24e", 0.2421, 0, 0]]}}, "notes_on_the_results": {"notes": ["Through its 6 Cl, Zn shares corners with 6 Ge. Through its 6 Cl, Ge shares corners with 6 Zn. That count leaves out Cs.", "No moments survive from a start with parallel spins.", "The band gap is indirect, from X to L. The least direct gap lies at a point near k = (0.65, 0.44, 0.41). Here k is in the reciprocal axes of the conventional cell."], "on_the_method": {"known_error": "On compounds with a large volume per atom in our tests, it missed measured formation enthalpies by 0.06 eV per atom and volumes by 1.7% on average. Its competing phases and elements may have used any of our builds. Put on one zero, their energies agreed within 0.13 meV per atom in nine of ten, but about one magnetic run in fifty ended in another state."}}, "run_times": {"relaxation_and_ground_state": ["The learned potential PET-MAD, first guess at the structure, which DFT may not use (10 atoms): 12 s on 4 vCPUs (AMD EPYC).", "r²SCAN+rVV10 single point, 2 runs (10 atoms): 9 s (5×5×5 k-mesh) and 12 s (4×4×4 k-mesh, spin-polarised) on 4 vCPUs (Intel Xeon).", "r²SCAN+rVV10 relaxation (10 atoms, 4×4×4 k-mesh, 5 steps): 13 s on 4 vCPUs (Intel Xeon).", "r²SCAN+rVV10 single point with band energies, 4 runs (10 atoms, 4×4×4 k-mesh): from 7 s (bands at 15 k-points) to 11 s (bands at 22 k-points) on 4 vCPUs (Intel Xeon), summing to 36 s.", "Together these used 5.5 vCPU-minutes."]}}